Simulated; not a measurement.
{"formula": "Sr2AcPaP4", "space_group": "P2/m", "property": "spin–orbit splittings at the band edges", "method": {"name": "r²SCAN with spin–orbit coupling", "program": "dft", "known_error": "In our tests on 11 semiconductors with no atom heavier than tellurium, r²SCAN's split-off energies were typically 5% under the measured ones (in Carrier and Wei, arXiv:cond-mat/0403409), while its gaps are usually too narrow, and its spin splittings have had only one test against measurement (Sakano et al., arXiv:1205.3005)."}, "notes": ["The bands, and so the gap, were made self-consistent with spin–orbit coupling, with no atom moved.", "The crystal has an inversion, which with time reversal keeps every level twofold, so no band's spins are split.", "Coordinates of k are in the reciprocal axes of the conventional cell.", "The remaining notes are on the crystal's structure and ground state.", "Few compounds of Pa have been made, so a missing competing phase is likelier than usual."], "caution": "The crystal's structure or ground state is in some doubt; see the notes after the results.", "structure": {"cell": {"a": 7.412, "b": 4.285, "c": 7.444, "beta": 109.36}, "sites": [["Sr", "1a", 0, 0, 0], ["Sr", "1f", 0, 0.5, 0.5], ["Ac", "1e", 0.5, 0.5, 0], ["Pa", "1g", 0.5, 0, 0.5], ["P", "2m", 0.2728, 0, 0.7289], ["P", "2n", 0.2805, 0.5, 0.2811]], "relaxed_in": "r²SCAN+rVV10", "starting_structure": "a calculated one from the Alexandria database"}, "values": {"r²SCAN_gap_without_the_coupling_eV": 0.55, "r²SCAN_gap_with_the_coupling_eV": 0.53, "valence_top_at": "zone-boundary point k = (0.5, 0, −0.5)", "conduction_bottom_at": "Γ", "valence_spin_splitting_meV": 0, "valence_spin_splitting_coefficient_α_eV_Å": 0, "conduction_spin_splitting_meV": 0, "conduction_spin_splitting_coefficient_α_eV_Å": 0}, "ground_state": {"method": "r²SCAN+rVV10", "program": "dft", "energy_above_hull_meV_per_atom": 42, "magnetic_order": "none"}, "notes_on_the_results": {"notes": ["Without the coupling, neither edge is a threefold level that lies clear of the other bands, so no split-off energy is given.", "The remaining notes are on the crystal's structure and ground state.", "At its size, the gap in r²SCAN+rVV10 is typically 20 to 40% too narrow, by our tests, and can be under half the real one."]}, "run_times": {"this_property": ["r²SCAN single point, 2 runs (8 atoms): 28 s (48 k-points) and 60 s (168 k-points) on 4 vCPUs (Intel Xeon).", "r²SCAN single point with band energies (8 atoms, 120 k-points, bands at 180 k-points): 21 s on 16 vCPUs (Intel Xeon).", "r²SCAN single point with band energies (8 atoms, 120 k-points, bands at 22 k-points): 48 s on 4 vCPUs (Intel Xeon).", "r²SCAN+SOC single point with band energies (8 atoms, 80 k-points, with a search for the band edges over many further k-points): 2.5 min on 16 vCPUs (Intel Xeon).", "Together these used 55 vCPU-minutes."]}}